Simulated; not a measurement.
{"formula": "CuTiTe2", "space_group": "P2_1/m", "property": "plasma frequency and Fermi velocity", "method": {"name": "r²SCAN", "program": "The DFT code and BoltzTraP2 26.3.1", "known_error": "In our tests on 28 metals, its plasma frequencies missed the measured ones by 13% in the median and were mostly too high, most of all in the magnets Fe and FeSn, at 1.7 and 2.6 times the measured."}, "notes": ["BoltzTraP2 interpolated the bands from 793 irreducible k-points. The sums over the Fermi surface are at 300 K, without spin–orbit coupling. The plasma frequency is Drude's, unscreened. All electrons are taken to have one mean free path λ, which isn't calculated. Correlations that make electrons heavier are left out.", "These are the figures of the magnetic order that is given, and can change much with that order.", "The remaining notes are on the crystal's structure and ground state.", "r²SCAN can give a metal moments that are too large, or that the real one lacks, and can choose the wrong order."], "caution": "Some of these results are doubtful; see the notes after them.", "values": {"plasma_frequency_eV": 1.07, "rms_fermi_velocity_1e5_m_per_s": 2.4, "resistivity_times_mean_free_path_1e-16_ohm_m2": 115, "lowest_plasma_frequency_eV": 0.78, "highest_plasma_frequency_eV": 1.4, "resistivity_times_mean_free_path_along_best_axis_1e-16_ohm_m2": 75.9, "resistivity_times_mean_free_path_along_worst_axis_1e-16_ohm_m2": 192, "spin_polarisation_of_current_percent": 49}, "structure": {"cell": {"a": 6.938, "b": 3.992, "c": 7.186, "beta": 109.17}, "sites": [["Cu", "2e", 0.1016, 0.25, 0.0959], ["Ti", "2e", 0.305, 0.25, 0.5065], ["Te", "2e", 0.5005, 0.25, 0.2302], ["Te", "2e", 0.9943, 0.25, 0.7116]], "relaxed_in": "r²SCAN", "starting_structure": "a calculated one from the Alexandria database"}, "ground_state": {"method": "r²SCAN", "program": "dft", "energy_above_hull_meV_per_atom": 25, "magnetic_order": "ferromagnetic"}, "notes_on_the_results": {"notes": ["The plasma frequency is 1.40 eV along b, 0.92 along [101] and 0.78 along [10−1], with a root mean square of 1.07.", "The resistivity times λ is 75.9 × 10⁻¹⁶ Ω m² along b, 130 at 7° from [101] and 192 at 5° from [10−1], with a harmonic mean of 115.", "The mean plasma frequency is 0.92 eV for the majority spin and 0.54 eV for the minority spin, which add in squares. In these sums the two spins have 0.17 and 0.01 states per eV and atom, with root-mean-square velocities of 2.14 and 5.11 × 10⁵ m/s. With one relaxation time, the current's spin polarisation is 49%, in favour of the majority spin.", "In this method it has few carriers, whose number rests on a slight overlap of the bands, so these figures are only rough."]}, "run_times": {"this_property": ["r²SCAN single point with band energies, 6 runs (8 atoms, 480 k-points, spin-polarised): from 19 s (bands at 320 k-points) to 32 s (bands at 396 k-points) on 16 vCPUs (AMD EPYC), summing to 2.5 min.", "BoltzTraP2, band interpolation and Boltzmann transport, 3 runs (8 atoms, 9 bands): from 2 s (113 irreducible k-points) to 4 s (793 irreducible k-points) on 4 vCPUs (Intel Xeon), summing to 9 s.", "Together these used 41 vCPU-minutes."]}}